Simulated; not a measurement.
{"formula": "Ti5In2Sn", "space_group": "I4/mmm", "property": "magnetic moments under pressure", "method": {"name": "r²SCAN, from cells of slightly less and more volume with the shape and atoms relaxed, at 0 K", "program": "dft", "known_error": "In our tests of r²SCAN on three strongly magnetic metals, the net moment's fall with pressure was within 12% of the measured one in two of them, but three times too small in YFe₂, and in 29 crystals whose d ln m/d ln V was 1 or more, another meta-GGA found no magnetic order in half, and typically differed by a factor of two in the rest."}, "notes": ["The values leave out spin–orbit coupling."], "caution": "The crystal's structure or ground state is in some doubt; see the notes after the results.", "values": {"log_moment_slope_with_log_volume": 3.42, "hydrostatic_bulk_modulus_GPa": 105}, "structure": {"cell": {"a": 4.167, "c": 17.163}, "sites": [["Ti", "2a", 0, 0, 0], ["Ti", "8g", 0, 0.5, 0.1207], ["In", "4e", 0, 0, 0.2487], ["Sn", "2b", 0, 0, 0.5]], "relaxed_in": "r²SCAN", "starting_structure": "a calculated one from the Alexandria database"}, "ground_state": {"method": "r²SCAN", "program": "dft", "energy_above_hull_meV_per_atom": 8, "magnetic_order": "antiferromagnetic"}, "notes_on_the_results": {"notes": ["With 2% less and more volume (steps of 0.02 in ln V), and the shape and atoms relaxed, in the same magnetic order, the pressure changes by +2.18 and −2.03 GPa, which is a bulk modulus of 105 GPa. Each 1% of volume changes a by 0.32% and c by 0.37%.", "The integral of the spin density's size, which is 0.46 μB per atom, changes by −7.71% when squeezed and by +5.98% when stretched, so d ln m/d ln V is 3.42.", "The remaining notes are on the crystal's structure and ground state.", "DFT often gives a metal weak moments that the real one lacks, so this one's may not be real."]}, "run_times": {"this_property": ["r²SCAN relaxation in a fixed cell, 5 runs (16 atoms, 288 k-points, spin-polarised): from 15 s (2 steps) to 27 s (3 steps) on 16 vCPUs (AMD EPYC), summing to 1.8 min."]}}